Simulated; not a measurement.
{"formula": "Cs2PbZnCl6", "space_group": "Fm-3m", "property": "spin–orbit splittings at the band edges", "method": {"name": "r²SCAN with spin–orbit coupling", "program": "dft", "known_error": "In our tests on 11 semiconductors with no atom heavier than tellurium, r²SCAN's split-off energies were typically 5% under the measured ones (in Carrier and Wei, arXiv:cond-mat/0403409), while its gaps are usually too narrow, and its spin splittings have had only one test against measurement (Sakano et al., arXiv:1205.3005)."}, "notes": ["The bands, and so the gap, were made self-consistent with spin–orbit coupling, with no atom moved.", "The crystal has an inversion, which with time reversal keeps every level twofold, so no band's spins are split.", "The remaining notes are on the crystal's structure and ground state.", "Without spin–orbit coupling, the gap in r²SCAN+rVV10 of a halide of Tl or Pb is typically about 10% too narrow.", "With spin–orbit coupling a gap in r²SCAN+rVV10 is usually too narrow, so it needn't be nearer the real one than the gap without."], "structure": {"cell": {"a": 10.551}, "sites": [["Cs", "8c", 0.25, 0.25, 0.25], ["Pb", "4a", 0, 0, 0], ["Zn", "4b", 0.5, 0.5, 0.5], ["Cl", "24e", 0.2676, 0, 0]], "relaxed_in": "r²SCAN+rVV10", "starting_structure": "a calculated one from the Alexandria database"}, "values": {"r²SCAN_gap_without_the_coupling_eV": 2.98, "r²SCAN_gap_with_the_coupling_eV": 2.72, "valence_top_at": "X", "conduction_bottom_at": "L", "valence_spin_splitting_meV": 0, "valence_spin_splitting_coefficient_α_eV_Å": 0, "conduction_spin_splitting_meV": 0, "conduction_spin_splitting_coefficient_α_eV_Å": 0}, "ground_state": {"method": "r²SCAN+rVV10", "program": "dft", "energy_above_hull_meV_per_atom": 34, "magnetic_order": "none"}, "notes_on_the_results": {"notes": ["Without the coupling, neither edge is a threefold level that lies clear of the other bands, so no split-off energy is given."]}, "run_times": {"this_property": ["r²SCAN single point, 2 runs (10 atoms): 6 s (3×3×3 k-mesh) and 10 s (5×5×5 k-mesh) on 4 vCPUs (Intel Xeon).", "r²SCAN single point with band energies, 4 runs (10 atoms, 3×3×3 k-mesh): from 8 s (bands at 7 k-points) to 13 s (bands at 15 k-points) on 4 vCPUs (Intel Xeon), summing to 46 s.", "r²SCAN+SOC single point with band energies (10 atoms, 3×3×3 k-mesh, with a search for the band edges over many further k-points): 17 s on 16 vCPUs (Intel Xeon).", "Together these used 8.7 vCPU-minutes."]}}